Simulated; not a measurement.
{"formula": "Rb6Au2S", "space_group": "Pnnm", "property": "electric field gradients and quadrupole couplings", "method": {"name": "r²SCAN", "program": "dft", "known_error": "These runs use's own PAW data, which differ from the ground state's."}, "notes": ["The gradients are for atoms at rest. Vzz is the tensor's principal value of largest size. A coupling is the size of eQVzz/h, for the isotope's tabulated quadrupole moment Q (Stone, IAEA, INDC(NDS)-0833, 2021). A site's number counts its element's sites in the structure's order.", "Spin–orbit coupling is left out, which can move the gradients at and beside Au. In our tests it moved some heavy elements' by next to nothing, and Bi's in Bi₂Se₃ by over half."], "caution": "Some of these results are doubtful; see the notes after them.", "structure": {"cell": {"a": 8.333, "b": 8.509, "c": 14.226}, "sites": [["Rb", "4g", 0.2079, 0.1812, 0], ["Rb", "8h", 0.2256, 0.6589, 0.1563], ["Au", "4e", 0, 0, 0.1845], ["S", "2c", 0, 0.5, 0]], "relaxed_in": "r²SCAN", "starting_structure": "a calculated one from the Alexandria database"}, "values": {"sites": {"Rb1": {"Vzz_1e21_V_per_m2": -5.4, "asymmetry": 0.08, "isotope": "87Rb", "quadrupole_coupling_size_MHz": 17.4, "highest_NQR_line_MHz": 8.73}, "Rb2": {"Vzz_1e21_V_per_m2": -5.62, "asymmetry": 0.73, "isotope": "87Rb", "quadrupole_coupling_size_MHz": 18.1, "highest_NQR_line_MHz": 9.84}, "Au": {"Vzz_1e21_V_per_m2": 2.04, "asymmetry": 0.53, "Vzz_axis": "along b", "isotope": "197Au", "quadrupole_coupling_size_MHz": 27.0, "highest_NQR_line_MHz": 14.1}, "S": {"Vzz_1e21_V_per_m2": 0.79, "asymmetry": 0.2, "isotope": "33S", "quadrupole_coupling_size_MHz": 1.32, "highest_NQR_line_MHz": 0.665}}}, "ground_state": {"method": "r²SCAN", "program": "dft", "energy_above_hull_meV_per_atom": 75, "magnetic_order": "none"}, "notes_on_the_results": {"notes": ["By Löwdin's projections in the DFT code, Au's d orbitals hold 9.96 electrons, and dxy + dx²−y² − (dxz + dyz)/2 − dz² is 0.00, with z along the axis of Vzz. These counts move charge from anions to cations, so they compare only between sites with like neighbours, and to about 0.03 electron. A positive imbalance makes Vzz more positive, but uneven p orbitals, which aren't counted, often outweigh it.", "The gradient at Au is less sure than the known error says. Those of linear gold(I) were 11 to 38% too small, and those of square-planar gold(III) up to 1.9 mm/s off, most of all where the measured one is near zero.", "At Rb1, Rb2 and S, a coarser mesh of k-points may change the gradient by up to a quarter, or by 0.04 × 10²¹ V/m² where it is small.", "The remaining notes are on the crystal's structure and ground state.", "The crystal's relaxation began in space group P2_1/c with 18 atoms in the primitive cell, and ended within 0.03 Å of the higher symmetry of space group Pnnm."]}, "run_times": {"this_property": ["r²SCAN single point with electric field gradients (18 atoms, 192 k-points): 34 s on 16 vCPUs (Intel Xeon).", "r²SCAN single point with electric field gradients on a coarser k-mesh as a check (18 atoms, 90 k-points): 83 s on 4 vCPUs (Intel Xeon).", "r²SCAN single point (18 atoms, 90 k-points): 65 s on 16 vCPUs (Intel Xeon).", "Together these used 32 vCPU-minutes."]}}